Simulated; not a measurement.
{"formula": "MgSnF4", "space_group": "C2", "property": "one free layer's structure and bands, and the energy to peel it off the crystal", "method": {"name": "r²SCAN+rVV10, with HSE06 for the gap that is marked so", "program": "dft", "known_error": "In our tests its exfoliation energies lay within the wide scatter of measurements for three crystals and 35% under the one measurement for a fourth, the gaps of 11 monolayers were on average a fifth narrower than tunnelling spectra give on a substrate (which itself narrows them), and the ionisation energies of three dichalcogenides were within 0.15 eV of the usual values on a substrate, so that with the narrow gaps their affinities came out 0.4 to 0.6 eV too large, while wide-gap BN's ionisation energy was 1.5 eV too small. Those tests were all without HSE06."}, "notes": ["X lies along the layer's a, and Y along its b.", "The layer's other figures leave out spin–orbit coupling.", "The layer was relaxed with about 14 Å of vacuum between its images, keeping its symmetry, and wasn't tested for distortions or unstable vibrations. Its cell is converged to about 0.3% by its stress, with any steps made between relaxations in fixed cells.", "The space group and the ground state are the bulk crystal's, as are the sizes of the errors in the later notes, though their warnings about the method hold for the layer too.", "The remaining notes are on the crystal's structure and ground state.", "The gap of a halide in r²SCAN+rVV10 is typically 25 to 35% too narrow, by our tests."], "caution": "Some of these results are doubtful; see the notes after them.", "values": {"exfoliation_energy_meV_per_Å2": 31.0, "exfoliation_energy_meV_per_atom": 69, "exfoliation_energy_without_relaxing_the_layer_meV_per_Å2": 44.9, "layer_band_gap_eV": 5.47, "layer_gap_is_direct": true, "layer_valence_top_at": "X", "layer_conduction_bottom_at": "X", "layer_band_gap_hse06_eV": 6.05, "layer_band_gap_with_spin_orbit_eV": 5.44, "layer_ionisation_energy_eV": 6.8, "layer_electron_affinity_eV": 1.33, "layer_magnetic_order": "none", "layer_thickness_between_outermost_nuclei_Å": 4.8, "layer_strain_when_freed_percent": {"least": -1.5, "greatest": 2.0}, "layer_spacing_in_the_crystal_Å": 6.2, "shortest_contact_between_layers_Å": 2.59}, "structure": {"free_layer": {"layer_group_in_its_standard_setting": "p211", "cell": {"a": 4.989, "b": 5.349, "gamma": 90.0}, "columns": ["element", "x", "y", "height_Å"], "atoms": [["Mg", 0.0, 0.0706, 0.0], ["Mg", 0.5, 0.5273, 0.0], ["Sn", 0.5533, 0.9491, -2.4], ["Sn", 0.4467, 0.9491, 2.4], ["F", 0.3613, 0.6191, -1.817], ["F", 0.2033, 0.0934, -1.661], ["F", 0.7195, 0.2717, -0.87], ["F", 0.7544, 0.8032, -0.656], ["F", 0.2456, 0.8032, 0.656], ["F", 0.2805, 0.2717, 0.87], ["F", 0.7967, 0.0934, 1.661], ["F", 0.6387, 0.6191, 1.817]], "relaxed_in": "r²SCAN+rVV10"}, "bulk_crystal": {"cell": {"a": 13.095, "b": 5.43, "c": 4.891, "beta": 108.88}, "sites": [["Mg", "2a", 0, 0, 0], ["Mg", "2b", 0, 0.4643, 0.5], ["Sn", "4c", 0.2081, 0.8578, 0.7336], ["F", "4c", 0.0532, 0.7401, 0.7919], ["F", "4c", 0.0644, 0.2241, 0.795], ["F", "4c", 0.1385, 0.0166, 0.327], ["F", "4c", 0.1497, 0.538, 0.476]], "relaxed_in": "r²SCAN+rVV10", "starting_structure": "a calculated one from the Materials Project"}}, "ground_state": {"method": "r²SCAN+rVV10", "program": "dft", "energy_above_hull_meV_per_atom": 45, "magnetic_order": "none"}, "notes_on_the_results": {"notes": ["Where the edges lie is less sure than the gap, since other valleys may come close.", "In HSE06, by the DFT code, at the same positions and without spin–orbit coupling, the layer's gap is 6.05 eV, direct or nearly so. The crystal's gap in HSE06 is 4.45 eV.", "In the DFT code's r²SCAN+rVV10, the layer's gap is 5.44 eV with spin–orbit coupling and 5.47 eV without.", "The shortest contact between the crystal's layers is Sn–F, which may be partly a chemical bond, unlike those in the van der Waals crystals of our tests.", "The longer bonds between the layers would make the crystal count as three-dimensional if all were about 0.1 Å shorter, so calling it layered says little about how firmly the layers hold.", "The remaining notes are on the crystal's structure and ground state.", "Another structure of this formula, one from Alexandria in space group P-1, lies 23 meV per atom below the crystal."]}, "run_times": {"this_property": ["r²SCAN+rVV10 single point, 7 runs (12 atoms): from 8 s to 24 s (both of those: 5×5×5 k-mesh) on 4 vCPUs, summing to 95 s.", "r²SCAN+rVV10 relaxation in a fixed cell, 4 runs (12 atoms, 25 k-points, cell with vacuum): from 11 s (4 steps) to 47 s (7 steps) on 4 vCPUs, summing to 89 s.", "r²SCAN+rVV10 single point, 2 runs (12 atoms, cell with vacuum): 8 s (18 k-points) and 11 s (25 k-points) on 4 vCPUs (AMD EPYC).", "r²SCAN+rVV10 single point with band energies, 6 runs (12 atoms, cell with vacuum): from 9 s (24 k-points, bands at 26 k-points) to 23 s (24 k-points, bands at 68 k-points) on 16 vCPUs (AMD EPYC), summing to 80 s.", "HSE06 single point with band energies, 2 runs (12 atoms): 11 s (32 k-points, bands at 1 k-point) and 22 s (12 k-points, bands at 5 k-points, cell with vacuum) on 16 vCPUs (AMD EPYC).", "r²SCAN+rVV10+SOC single point with band energies (12 atoms, 18 k-points, bands at 11 k-points, cell with vacuum): 18 s on 16 vCPUs (AMD EPYC).", "Together these used 48 vCPU-minutes."]}}